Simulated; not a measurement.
{"formula": "C17H15N2O2", "space_group": "Cc", "property": "refractive index and optical absorption", "method": {"name": "r²SCAN+rVV10 by independent particles, moved to HSE06's gap, without excitons, local fields, phonons or spin–orbit coupling", "program": "dft", "known_error": "We have no test on magnets, and in our tests on 54 other crystals with direct gaps over 1.2 eV, it missed the refractive index measured below the gap by 3% on average."}, "notes": ["In a magnet one shift for all transitions is crude, and those within an ion's own shell, which colour many such crystals, are missing. Local fields, which are strong in a molecule or a molecular ion, would lower the index most along its bonds, and can halve the birefringence, though they hardly changed a carbonate's.", "The onsets rest on HSE06's gap, which is too narrow in such crystals, and leave out excitons, which lower a real edge and so take back much of that error, or reverse it. In our two tests, that gap lay 0.3 and 0.4 eV above the measured edge of absorption.", "The remaining notes are on the crystal's structure and ground state.", "r²SCAN+rVV10 can choose the wrong magnetic order, or give one to a crystal that really has none."], "caution": "The crystal's structure or ground state is in some doubt; see the notes after the results.", "structure": {"cell": {"a": 29.667, "b": 7.016, "c": 6.094, "beta": 90.49}, "sites": [["C", "4a", 0, 0.1505, 0], ["C", "4a", 0.0294, 0.3355, 0.2648], ["C", "4a", 0.0447, 0.176, 0.9528], ["C", "4a", 0.0633, 0.294, 0.12], ["C", "4a", 0.1403, 0.1706, 0.5625], ["C", "4a", 0.1941, 0.2541, 0.8371], ["C", "4a", 0.2027, 0.3405, 0.0402], ["C", "4a", 0.2292, 0.1669, 0.7234], ["C", "4a", 0.2456, 0.3384, 0.1301], ["C", "4a", 0.2724, 0.1678, 0.8121], ["C", "4a", 0.2809, 0.2532, 0.0152], ["C", "4a", 0.3646, 0.2424, 1.0023], ["C", "4a", 0.3685, 0.3158, 0.7901], ["C", "4a", 0.403, 0.1737, 0.111], ["C", "4a", 0.4099, 0.318, 0.688], ["C", "4a", 0.4445, 0.1774, 1.009], ["C", "4a", 0.4483, 0.2485, 0.7954], ["H", "4a", 0.0299, 0.4229, 0.41], ["H", "4a", 0.0616, 0.115, 0.8136], ["H", "4a", 0.0974, 0.3462, 0.1305], ["H", "4a", 0.1051, 0.2016, 0.5274], ["H", "4a", 0.1451, 0.0165, 0.5777], ["H", "4a", 0.1613, 0.2244, 0.4292], ["H", "4a", 0.1753, 0.4113, 0.1237], ["H", "4a", 0.2236, 0.0981, 0.5666], ["H", "4a", 0.2525, 0.4024, 0.2884], ["H", "4a", 0.2992, 0.0985, 0.7234], ["H", "4a", 0.3396, 0.3734, 0.7037], ["H", "4a", 0.3998, 0.1188, 0.276], ["H", "4a", 0.4115, 0.3744, 0.5231], ["H", "4a", 0.4739, 0.127, 0.0978], ["H", "4a", 0.4744, 0.4297, 0.4149], ["O", "4a", 0.1509, 0.2645, 0.7639], ["O", "4a", 0.3254, 0.2475, 0.3288], ["N", "4a", 0.3238, 0.2468, 0.118], ["N", "4a", 0.4905, 0.2526, 0.6913]], "relaxed_in": "r²SCAN+rVV10", "starting_structure": "a measured one from the Crystallography Open Database"}, "values": {"refractive_index_at_long_wavelengths": 1.91, "electronic_permittivity": 3.63, "refractive_index_at_589_nm": 2.02, "refractive_index_at_589_nm_by_polarisation": {"along b": 1.65, "at 14° from c": 2.0, "at 13° from a": 2.35}, "birefringence_at_long_wavelengths": 0.529, "birefringence_at_589_nm": 0.701, "abbe_number": null, "onset_of_direct_absorption_at_1_per_μm_eV": 3.09, "onset_above_band_gap_eV": 1.18, "onset_of_direct_absorption_at_10_per_μm_eV": 3.21, "direct_absorption_at_589_nm_per_μm": 0, "efficiency_of_an_ideal_solar_cell_0.5_μm_thick_by_direct_absorption_percent": 2.5}, "ground_state": {"method": "r²SCAN+rVV10", "program": "dft", "energy_above_hull_meV_per_atom": 271, "magnetic_order": "ferromagnetic", "kind_of_order_is_decided_in_this_method": false}, "notes_on_the_results": {"notes": ["Every transition is moved up by 0.81 eV, which makes the least direct gap 2.82 eV, as in HSE06. The band gap in HSE06 is 1.91 eV, and without a phonon or the flip of a spin nothing is absorbed between the two.", "The transition across r²SCAN+rVV10's least direct gap, at Γ, is weak: its Kane energy 2|p|²/m is 0.01 eV, as a mean over polarisations. The first transition at that point whose mean Kane energy is 1 eV or more lies 0.68 eV higher.", "Some polarisation reaches 1 per μm at 3.04 eV, and at 3.46 eV all of them do, a spread of 0.42 eV. The first polarisation lies at 29° from a and the last along b, 90° apart.", "Up to 10 eV, the mean ε₂, smoothed by 0.1 eV, has peaks of 4.9 at 3.5 eV, 2.6 at 5.2 eV, 4.1 at 6.1 eV and 2.7 at 7.0 eV.", "The mean index rises by 0.1242 from 656 to 486 nm, for an Abbe number of 8.2, which doesn't count, since with the flip of a spin the crystal could absorb some of that light across its band gap.", "Sunlight (AM1.5G) offers 16.8 mA/cm² above the band gap of 1.91 eV, of which a film 500 nm thick on a mirror, with no reflection at its front, absorbs 1.7 by direct transitions. With only the radiative loss of a perfect absorber with that gap, a film's efficiency would be 2.5%.", "The remaining notes are on the crystal's structure and ground state.", "Its volume ends 7% smaller than in the measured structure from which it began. The calculation leaves out thermal and zero-point expansion.", "The magnetic order is undecided, since the lowest states are too close to rank with confidence.", "The gap depends on the order: in r²SCAN+rVV10 and on the same k-points, another state, with opposed spins and no net moment, has a gap that is 0.07 eV wider.", "Where a spin is spread over several atoms, as here, the gap in r²SCAN+rVV10 was typically about half of HSE06's in our tests."]}, "run_times": {"this_property": ["HSE06 single point with band energies (72 atoms, 12 k-points, bands at 4 k-points, spin-polarised): 2.6 min on 16 vCPUs (Intel Xeon).", "r²SCAN+rVV10 single point with independent-particle optics (72 atoms, 60 k-points, 268 bands, k·p interpolation between the k-points, spin-polarised): 3.6 min on 16 vCPUs (Intel Xeon).", "r²SCAN+rVV10 single point with independent-particle optics (72 atoms, 60 k-points, 1 k-point for the optics, 91 empty bands, spin-polarised): 4.0 min on 16 vCPUs (Intel Xeon).", "Together these used 2.7 vCPU-hours."]}}